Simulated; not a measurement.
{"formula": "Zn2Ti3O8", "space_group": "P4_332", "property": "point defect", "of": {"defect": "Al on Zn's site"}, "method": {"name": "HSE06 supercell at one k-point, with the atoms held where r²SCAN left them after a search in PBEsol, and corrected for its size", "program": "VASP 6.6.1, with our DFT code for the band gap and the permittivities, and pydefect 0.10.1 for the correction", "known_error": "Twenty donors' levels were 0.13 eV from measured ones on average, but the eight deeper than 0.1 eV were 0.3 off and the worst 1.2."}, "notes": ["Charges from +1 to −1 were calculated, in a supercell of 104 atoms whose images lie 11.8 Å apart. There, at one mean-value k-point, away from Γ, VASP relaxed ten defect structures with PBEsol, and then, with r²SCAN, the best at each charge that the defect held. A relaxation stops, often at its first step in the second functional, once it is predicted to gain under 4 meV more in the first or 8 meV in the second, and that gain is counted. One that runs out of steps may have up to 50 meV left. The size correction (after Kumagai and Oba) uses a static permittivity of 23.", "Only the nearest neighbours are listed, so longer bonds may be left out.", "In such a compound of Ti, HSE06's gap may be too wide as well as too narrow, and the levels' depths err with it.", "The remaining notes are on the crystal's structure and ground state.", "In a wide-gap oxide of Ti, V, Nb, Ta, Mo or W, the gap in r²SCAN is typically 0 to 15% below the measured edge of absorption, by our tests."], "caution": "Some of these results are doubtful; see the notes after them.", "structure": {"cell": {"a": 8.375}, "sites": [["Zn", "8c", 0.2565, 0.2565, 0.2565], ["Ti", "12d", 0.125, 0.3628, 0.8872], ["O", "8c", 0.3916, 0.3916, 0.3916], ["O", "24e", 0.1071, 0.1397, 0.3911]], "relaxed_in": "r²SCAN", "starting_structure": "a calculated one from the Open Quantum Materials Database"}, "values": {"host_band_gap_eV": 4.42, "stable_charges": [1, 0], "further_charges_may_be_stable": true, "transition_levels": [{"charges": "+1/0", "above_valence_band_eV": 4.0, "below_conduction_band_eV": 0.42}]}, "ground_state": {"method": "r²SCAN", "program": "our DFT code", "energy_above_hull_meV_per_atom": 0, "magnetic_order": "none"}, "notes_on_the_results": {"notes": ["VASP then ran HSE06 on two of the defect's structures and on the perfect cell, with the atoms held. Those are the states that were stable in r²SCAN or might become so, and the hybrid hasn't tested any other charge. The valence-band top is the perfect cell's highest level, moved by r²SCAN's step from its k-point to the true top, and the gap of 4.4 eV is HSE06's by our DFT code.", "As the Fermi level rises through the gap, the defect's charge goes from +1 to 0. (+1/0) lies 4.00 eV above the valence-band top and 0.42 eV below the conduction-band bottom. No negative state was found to be stable in the gap (but no starting structure put a second electron into the first one's distortion).", "Counting from the valence-band top, the study from r²SCAN's energies, in the same gap, has (+1/0) at 4.02 eV. That study's energy at a charge of 0 isn't plain r²SCAN's, whose self-interaction tends to spread a carrier. The trapped electron's energy is taken from its orbital, as calculated in the same structure without that carrier.", "At a charge of +1, it has 4 O at 1.81 Å, where Zn had 4 O at 1.95 Å. At a charge of 0, with one unpaired electron and 81% of the atoms' spin on one Ti, it has 4 O at 1.77 to 1.80 Å, where Zn had 4 O at 1.95 Å.", "With self-interaction taken out, the study in r²SCAN traps an electron 0.39 eV from the conduction-band bottom, at a charge of 0. Methods can differ by half an eV or more on such a carrier, even on one structure.", "At a charge of −1 the extra electrons spread widely from each of the search's usual starting structures that settled in PBEsol, whose conduction band lies too low. So four distorted starting structures were relaxed again at a k-point where that band lies 0.22 eV higher. None gave a settled structure with those electrons localised in the gap. A DX centre isn't ruled out.", "The remaining notes are on the crystal's structure and ground state.", "Learned potentials relaxed some other structures of this formula and put them higher, and DFT didn't calculate them, so one may still be lower."]}, "run_times": {"this_property": ["Our DFT code, r²SCAN single point (52 atoms, 3×3×3 k-mesh): 46 s on 4 vCPUs (Intel Xeon Platinum 8259CL).", "Our DFT code, HSE06 single point with band energies (52 atoms, 3×3×3 k-mesh, bands at 1 k-point): 3.3 min on 32 vCPUs (AMD EPYC).", "Our DFT code, r²SCAN single point with band energies (52 atoms, 32 k-points, bands at 4 k-points): 13 s on 16 vCPUs (AMD EPYC).", "Our DFT code, r²SCAN DFPT Γ-point phonons, permittivity and Born charges with their ground state (52 atoms, 3×3×3 k-mesh, further k-points of its own for the field's response): 6.8 min on 4 vCPUs (AMD EPYC 9R45).", "pydefect, finite-size charge corrections, 17 runs: 2 to 4 s each on 4 vCPUs (AMD EPYC), summing to 50 s.", "Its runs, timed or not, include those on the perfect crystal, and the semilocal search for the defect's structures."]}}